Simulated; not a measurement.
{"formula": "Mg3Al14O24", "space_group": "Cm", "property": "Raman spectrum", "method": {"name": "harmonic modes at Γ, from force constants, Born charges and Raman tensors by perturbation theory in r²SCAN, with Placzek's formula for a powder's areas at 532 nm and 300 K, off resonance", "program": "The DFT code for the Raman tensors for the vibrations, the Born charges and the permittivity for the crystal's structure, with our own scripts for the modes, their symmetries and their areas", "known_error": "In our tests on 40 insulators, half of 110 measured Raman lines were met within 1.4%, and nine in ten within 7%; the line of largest area was the one that is measured strongest in 8 of 10 crystals (whose spectra we took from memory), and no efficiency was set against a measured one."}, "notes": ["Strongest means of largest area. Widths aren't calculated, and a narrow line may stand taller.", "Only a few kinds of bond are examined in naming a mode's motion, so it may also stretch others.", "Stability away from Γ wasn't calculated.", "The remaining notes are on the crystal's structure and ground state.", "The gap in r²SCAN is typically 20 to 30% too narrow, by our tests."], "caution": "Some of these results are doubtful; see the notes after them.", "structure": {"cell": {"a": 18.573, "b": 5.679, "c": 8.019, "beta": 114.62}, "sites": [["Mg", "2a", 0, 0, 0], ["Mg", "2a", 0.1724, 0, 0.4174], ["Mg", "2a", 0.5067, 0, 0.755], ["Al", "2a", 0.0913, 0, 0.7106], ["Al", "2a", 0.3333, 0, 0.3383], ["Al", "2a", 0.4166, 0, 0.0467], ["Al", "2a", 0.588, 0, 0.2076], ["Al", "2a", 0.668, 0, 0.672], ["Al", "2a", 0.752, 0, 0.3736], ["Al", "2a", 0.8396, 0, 0.0851], ["Al", "2a", 0.9195, 0, 0.5448], ["Al", "4b", 0.004, 0.2481, 0.3804], ["Al", "4b", 0.1732, 0.2453, 0.0374], ["Al", "4b", 0.3337, 0.242, 0.7231], ["O", "2a", 0.0773, 0, 0.462], ["O", "2a", 0.0963, 0, 0.953], ["O", "2a", 0.2467, 0, 0.1356], ["O", "2a", 0.2669, 0, 0.6333], ["O", "2a", 0.4134, 0, 0.8079], ["O", "2a", 0.4235, 0, 0.2989], ["O", "2a", 0.5816, 0, 0.4526], ["O", "2a", 0.5979, 0, 0.9872], ["O", "2a", 0.7517, 0, 0.1263], ["O", "2a", 0.7557, 0, 0.6238], ["O", "2a", 0.9064, 0, 0.7604], ["O", "2a", 0.9242, 0, 0.3048], ["O", "4b", 0.0005, 0.2216, 0.608], ["O", "4b", 0.0052, 0.2798, 0.151], ["O", "4b", 0.1614, 0.2519, 0.7937], ["O", "4b", 0.1711, 0.2807, 0.279], ["O", "4b", 0.3358, 0.2706, 0.4615], ["O", "4b", 0.3471, 0.2528, 0.9654]], "relaxed_in": "r²SCAN", "starting_structure": "a calculated one from the Materials Project"}, "values": {"lines_allowed_by_symmetry": 120, "strongest_line_cm-1": 189, "strongest_line_percent_of_area": 6, "strongest_line_efficiency_1e-9_per_cm_per_sr": 1.5, "total_efficiency_1e-9_per_cm_per_sr": 25, "lines": [{"frequency_cm-1": 156, "symmetry": "A″", "area_percent_of_strongest": 4, "kinetic_energy_and_motion": "Al 49%, O 48%"}, {"frequency_cm-1": 177, "symmetry": "A″", "area_percent_of_strongest": 3, "kinetic_energy_and_motion": "Al 42%, O 40%, Mg 18%"}, {"frequency_cm-1": 189, "symmetry": "A′", "area_percent_of_strongest": 100, "kinetic_energy_and_motion": "Al 45%, O 37%, Mg 19%"}, {"frequency_cm-1": 209, "symmetry": "A′", "area_percent_of_strongest": 16, "kinetic_energy_and_motion": "Al 53%, O 40%"}, {"frequency_cm-1": 225, "symmetry": "A′", "area_percent_of_strongest": 10, "kinetic_energy_and_motion": "Al 41%, O 35%, Mg 24%"}, {"frequency_cm-1": 226, "symmetry": "A″", "area_percent_of_strongest": 2, "kinetic_energy_and_motion": "Al 64%, O 32%"}, {"frequency_cm-1": 232, "symmetry": "A′", "area_percent_of_strongest": 2, "kinetic_energy_and_motion": "Al 50%, O 34%, Mg 16%"}, {"frequency_cm-1": 234, "symmetry": "A″", "area_percent_of_strongest": 2, "kinetic_energy_and_motion": "Al 47%, O 42%"}, {"frequency_cm-1": 236, "symmetry": "A″", "area_percent_of_strongest": 5, "kinetic_energy_and_motion": "Al 49%, O 31%, Mg 20%"}, {"frequency_cm-1": 249, "symmetry": "A′", "area_percent_of_strongest": 9, "kinetic_energy_and_motion": "O 46%, Al 40%"}, {"frequency_cm-1": 259, "symmetry": "A′", "area_percent_of_strongest": 1, "kinetic_energy_and_motion": "Al 76%, O 19%"}, {"frequency_cm-1": 260, "symmetry": "A″", "area_percent_of_strongest": 4, "kinetic_energy_and_motion": "Al 52%, O 43%"}, {"frequency_cm-1": 265, "symmetry": "A″", "area_percent_of_strongest": 1, "kinetic_energy_and_motion": "Al 67%, O 29%"}, {"frequency_cm-1": 269, "symmetry": "A″", "area_percent_of_strongest": 1, "kinetic_energy_and_motion": "Al 54%, O 38%"}, {"frequency_cm-1": 275, "symmetry": "A′", "area_percent_of_strongest": 16, "kinetic_energy_and_motion": "O 61%, Al 34%"}, {"frequency_cm-1": 277, "symmetry": "A″", "area_percent_of_strongest": 10, "kinetic_energy_and_motion": "Al 49%, O 37%"}, {"frequency_cm-1": 286, "symmetry": "A′", "area_percent_of_strongest": 89, "kinetic_energy_and_motion": "O 43%, Al 34%, Mg 23%"}, {"frequency_cm-1": 286, "symmetry": "A″", "area_percent_of_strongest": 11, "kinetic_energy_and_motion": "Al 51%, O 47%"}, {"frequency_cm-1": 293, "symmetry": "A′", "area_percent_of_strongest": 4, "kinetic_energy_and_motion": "Al 34%, Mg 33%, O 33%"}, {"frequency_cm-1": 298, "symmetry": "A″", "area_percent_of_strongest": 1, "kinetic_energy_and_motion": "Al 73%, O 24%"}, {"frequency_cm-1": 300, "symmetry": "A′", "area_percent_of_strongest": 7, "kinetic_energy_and_motion": "O 36%, Mg 34%, Al 31%"}, {"frequency_cm-1": 306, "symmetry": "A′", "area_percent_of_strongest": 13, "kinetic_energy_and_motion": "Mg 52%, O 25%, Al 22%"}, {"frequency_cm-1": 310, "symmetry": "A″", "area_percent_of_strongest": 9, "kinetic_energy_and_motion": "O 39%, Al 32%, Mg 30%"}, {"frequency_cm-1": 313, "symmetry": "A″", "area_percent_of_strongest": 8, "kinetic_energy_and_motion": "O 36%, Al 35%, Mg 30%"}, {"frequency_cm-1": 319, "symmetry": "A′", "area_percent_of_strongest": 7, "kinetic_energy_and_motion": "Al 52%, O 32%, Mg 16%"}, {"frequency_cm-1": 324, "symmetry": "A″", "area_percent_of_strongest": 16, "kinetic_energy_and_motion": "Al 50%, O 39%"}, {"frequency_cm-1": 325, "symmetry": "A′", "area_percent_of_strongest": 21, "kinetic_energy_and_motion": "Al 41%, O 32%, Mg 27%"}, {"frequency_cm-1": 332, "symmetry": "A′", "area_percent_of_strongest": 55, "kinetic_energy_and_motion": "O 39%, Al 32%, Mg 30%"}, {"frequency_cm-1": 337, "symmetry": "A″", "area_percent_of_strongest": 19, "kinetic_energy_and_motion": "O 53%, Al 44%"}, {"frequency_cm-1": 337, "symmetry": "A′", "area_percent_of_strongest": 17, "kinetic_energy_and_motion": "Al 50%, O 32%, Mg 18%"}, {"frequency_cm-1": 343, "symmetry": "A′", "area_percent_of_strongest": 4, "kinetic_energy_and_motion": "Al 41%, O 39%, Mg 20%"}, {"frequency_cm-1": 350, "symmetry": "A′", "area_percent_of_strongest": 9, "kinetic_energy_and_motion": "O 54%, Al 37%"}, {"frequency_cm-1": 354, "symmetry": "A′", "area_percent_of_strongest": 4, "kinetic_energy_and_motion": "O 52%, Al 40%"}, {"frequency_cm-1": 357, "symmetry": "A″", "area_percent_of_strongest": 1, "kinetic_energy_and_motion": "O 75%, Al 24%"}, {"frequency_cm-1": 360, "symmetry": "A″", "area_percent_of_strongest": 2, "kinetic_energy_and_motion": "O 49%, Al 48%"}, {"frequency_cm-1": 372, "symmetry": "A″", "area_percent_of_strongest": 28, "kinetic_energy_and_motion": "O 75%, Al 23%"}, {"frequency_cm-1": 372, "symmetry": "A′", "area_percent_of_strongest": 22, "kinetic_energy_and_motion": "O 51%, Al 34%, Mg 15%"}, {"frequency_cm-1": 379, "symmetry": "A′", "area_percent_of_strongest": 44, "kinetic_energy_and_motion": "O 57%, Al 34%"}, {"frequency_cm-1": 384, "symmetry": "A′", "area_percent_of_strongest": 39, "kinetic_energy_and_motion": "O 59%, Al 31%"}, {"frequency_cm-1": 386, "symmetry": "A″", "area_percent_of_strongest": 81, "kinetic_energy_and_motion": "O 82%"}, {"frequency_cm-1": 390, "symmetry": "A′", "area_percent_of_strongest": 4, "kinetic_energy_and_motion": "Al 48%, O 34%, Mg 18%"}, {"frequency_cm-1": 396, "symmetry": "A′", "area_percent_of_strongest": 7, "kinetic_energy_and_motion": "O 53%, Al 39%"}, {"frequency_cm-1": 396, "symmetry": "A″", "area_percent_of_strongest": 4, "kinetic_energy_and_motion": "O 85%"}, {"frequency_cm-1": 403, "symmetry": "A′", "area_percent_of_strongest": 4, "kinetic_energy_and_motion": "Al 51%, O 43%"}, {"frequency_cm-1": 406, "symmetry": "A″", "area_percent_of_strongest": 6, "kinetic_energy_and_motion": "O 69%, Al 20%"}, {"frequency_cm-1": 408, "symmetry": "A′", "area_percent_of_strongest": 3, "kinetic_energy_and_motion": "Al 51%, O 43%"}, {"frequency_cm-1": 414, "symmetry": "A′", "area_percent_of_strongest": 3, "kinetic_energy_and_motion": "O 47%, Al 47%"}, {"frequency_cm-1": 417, "symmetry": "A″", "area_percent_of_strongest": 6, "kinetic_energy_and_motion": "O 64%, Al 34%"}, {"frequency_cm-1": 419, "symmetry": "A″", "area_percent_of_strongest": 10, "kinetic_energy_and_motion": "O 85%"}, {"frequency_cm-1": 426, "symmetry": "A′", "area_percent_of_strongest": 9, "kinetic_energy_and_motion": "O 74%, Al 26%; stretches Al–O"}, {"frequency_cm-1": 433, "symmetry": "A′", "area_percent_of_strongest": 50, "kinetic_energy_and_motion": "O 68%, Al 26%"}, {"frequency_cm-1": 433, "symmetry": "A″", "area_percent_of_strongest": 59, "kinetic_energy_and_motion": "O 80%, Al 17%"}, {"frequency_cm-1": 443, "symmetry": "A″", "area_percent_of_strongest": 7, "kinetic_energy_and_motion": "O 55%, Al 37%; stretches Al–O"}, {"frequency_cm-1": 444, "symmetry": "A′", "area_percent_of_strongest": 53, "kinetic_energy_and_motion": "O 50%, Al 47%"}, {"frequency_cm-1": 451, "symmetry": "A″", "area_percent_of_strongest": 1, "kinetic_energy_and_motion": "O 53%, Al 38%"}, {"frequency_cm-1": 454, "symmetry": "A′", "area_percent_of_strongest": 3, "kinetic_energy_and_motion": "O 67%, Al 31%"}, {"frequency_cm-1": 473, "symmetry": "A″", "area_percent_of_strongest": 14, "kinetic_energy_and_motion": "O 64%, Al 34%; stretches Al–O"}, {"frequency_cm-1": 476, "symmetry": "A″", "area_percent_of_strongest": 7, "kinetic_energy_and_motion": "O 64%, Al 35%; stretches Al–O"}, {"frequency_cm-1": 476, "symmetry": "A′", "area_percent_of_strongest": 5, "kinetic_energy_and_motion": "Al 63%, O 33%"}, {"frequency_cm-1": 480, "symmetry": "A″", "area_percent_of_strongest": 2, "kinetic_energy_and_motion": "Al 46%, O 41%"}, {"frequency_cm-1": 486, "symmetry": "A′", "area_percent_of_strongest": 9, "kinetic_energy_and_motion": "O 62%, Al 34%; stretches Al–O"}, {"frequency_cm-1": 495, "symmetry": "A′", "area_percent_of_strongest": 5, "kinetic_energy_and_motion": "O 61%, Al 37%; stretches Al–O"}, {"frequency_cm-1": 499, "symmetry": "A″", "area_percent_of_strongest": 4, "kinetic_energy_and_motion": "O 63%, Al 33%; stretches Al–O"}, {"frequency_cm-1": 502, "symmetry": "A′", "area_percent_of_strongest": 17, "kinetic_energy_and_motion": "O 59%, Al 40%"}, {"frequency_cm-1": 507, "symmetry": "A″", "area_percent_of_strongest": 5, "kinetic_energy_and_motion": "O 59%, Al 39%"}, {"frequency_cm-1": 509, "symmetry": "A′", "area_percent_of_strongest": 16, "kinetic_energy_and_motion": "O 70%, Al 28%; stretches Al–O"}, {"frequency_cm-1": 515, "symmetry": "A″", "area_percent_of_strongest": 5, "kinetic_energy_and_motion": "O 55%, Al 42%; stretches Al–O"}, {"frequency_cm-1": 517, "symmetry": "A′", "area_percent_of_strongest": 30, "kinetic_energy_and_motion": "O 65%, Al 34%"}, {"frequency_cm-1": 524, "symmetry": "A″", "area_percent_of_strongest": 4, "kinetic_energy_and_motion": "O 84%, Al 15%; stretches Al–O"}, {"frequency_cm-1": 525, "symmetry": "A″", "area_percent_of_strongest": 4, "kinetic_energy_and_motion": "O 76%, Al 17%; stretches Al–O"}, {"frequency_cm-1": 530, "symmetry": "A′", "area_percent_of_strongest": 15, "kinetic_energy_and_motion": "O 60%, Al 35%; stretches Al–O"}, {"frequency_cm-1": 532, "symmetry": "A″", "area_percent_of_strongest": 5, "kinetic_energy_and_motion": "O 76%, Al 20%; stretches Al–O"}, {"frequency_cm-1": 532, "symmetry": "A′", "area_percent_of_strongest": 5, "kinetic_energy_and_motion": "O 65%, Al 31%; stretches Al–O"}, {"frequency_cm-1": 547, "symmetry": "A″", "area_percent_of_strongest": 4, "kinetic_energy_and_motion": "O 63%, Al 35%; stretches Al–O"}, {"frequency_cm-1": 549, "symmetry": "A′", "area_percent_of_strongest": 20, "kinetic_energy_and_motion": "O 73%, Al 22%"}, {"frequency_cm-1": 551, "symmetry": "A′", "area_percent_of_strongest": 9, "kinetic_energy_and_motion": "O 63%, Al 31%; stretches Al–O"}, {"frequency_cm-1": 554, "symmetry": "A′", "area_percent_of_strongest": 6, "kinetic_energy_and_motion": "O 54%, Al 40%"}, {"frequency_cm-1": 567, "symmetry": "A′", "area_percent_of_strongest": 5, "kinetic_energy_and_motion": "O 49%, Al 44%"}, {"frequency_cm-1": 568, "symmetry": "A″", "area_percent_of_strongest": "<1", "kinetic_energy_and_motion": "O 58%, Al 36%; stretches Al–O"}, {"frequency_cm-1": 577, "symmetry": "A′", "area_percent_of_strongest": 11, "kinetic_energy_and_motion": "Al 49%, O 40%"}, {"frequency_cm-1": 583, "symmetry": "A′", "area_percent_of_strongest": 5, "kinetic_energy_and_motion": "Al 50%, O 38%"}, {"frequency_cm-1": 584, "symmetry": "A″", "area_percent_of_strongest": 2, "kinetic_energy_and_motion": "O 72%, Al 18%"}, {"frequency_cm-1": 591, "symmetry": "A′", "area_percent_of_strongest": 8, "kinetic_energy_and_motion": "O 65%, Al 27%; stretches Al–O"}, {"frequency_cm-1": 599, "symmetry": "A′", "area_percent_of_strongest": 17, "kinetic_energy_and_motion": "O 70%, Al 20%"}, {"frequency_cm-1": 601, "symmetry": "A″", "area_percent_of_strongest": 4, "kinetic_energy_and_motion": "O 74%, Al 23%; stretches Al–O"}, {"frequency_cm-1": 605, "symmetry": "A′", "area_percent_of_strongest": 13, "kinetic_energy_and_motion": "O 63%, Al 35%; stretches Al–O"}, {"frequency_cm-1": 615, "symmetry": "A′", "area_percent_of_strongest": 9, "kinetic_energy_and_motion": "O 72%, Al 26%; stretches Al–O"}, {"frequency_cm-1": 617, "symmetry": "A″", "area_percent_of_strongest": 2, "kinetic_energy_and_motion": "O 87%; stretches Al–O"}, {"frequency_cm-1": 622, "symmetry": "A′", "area_percent_of_strongest": 9, "kinetic_energy_and_motion": "O 74%, Al 25%; stretches Al–O"}, {"frequency_cm-1": 627, "symmetry": "A″", "area_percent_of_strongest": 3, "kinetic_energy_and_motion": "O 76%, Al 23%"}, {"frequency_cm-1": 638, "symmetry": "A″", "area_percent_of_strongest": 13, "kinetic_energy_and_motion": "O 79%, Al 17%"}, {"frequency_cm-1": 645, "symmetry": "A′", "area_percent_of_strongest": 5, "kinetic_energy_and_motion": "O 64%, Al 34%; stretches Al–O"}, {"frequency_cm-1": 646, "symmetry": "A′", "area_percent_of_strongest": 9, "kinetic_energy_and_motion": "O 77%, Al 21%; stretches Al–O"}, {"frequency_cm-1": 650, "symmetry": "A′", "area_percent_of_strongest": 3, "kinetic_energy_and_motion": "O 55%, Al 43%; stretches Al–O"}, {"frequency_cm-1": 657, "symmetry": "A″", "area_percent_of_strongest": 13, "kinetic_energy_and_motion": "O 75%, Al 20%; stretches Al–O"}, {"frequency_cm-1": 659, "symmetry": "A′", "area_percent_of_strongest": 11, "kinetic_energy_and_motion": "O 80%, Al 17%; stretches Al–O"}, {"frequency_cm-1": 662, "symmetry": "A″", "area_percent_of_strongest": 4, "kinetic_energy_and_motion": "O 74%, Al 24%; stretches Al–O"}, {"frequency_cm-1": 662, "symmetry": "A′", "area_percent_of_strongest": 6, "kinetic_energy_and_motion": "O 55%, Al 42%; stretches Al–O"}, {"frequency_cm-1": 666, "symmetry": "A″", "area_percent_of_strongest": 9, "kinetic_energy_and_motion": "O 85%; stretches Al–O"}, {"frequency_cm-1": 670, "symmetry": "A′", "area_percent_of_strongest": 12, "kinetic_energy_and_motion": "O 62%, Al 37%; stretches Al–O"}, {"frequency_cm-1": 686, "symmetry": "A″", "area_percent_of_strongest": 2, "kinetic_energy_and_motion": "O 68%, Al 31%; stretches Al–O"}, {"frequency_cm-1": 686, "symmetry": "A′", "area_percent_of_strongest": 3, "kinetic_energy_and_motion": "O 72%, Al 25%; stretches Al–O"}, {"frequency_cm-1": 688, "symmetry": "A′", "area_percent_of_strongest": 44, "kinetic_energy_and_motion": "O 86%; stretches Al–O"}, {"frequency_cm-1": 697, "symmetry": "A″", "area_percent_of_strongest": 9, "kinetic_energy_and_motion": "O 68%, Al 31%; stretches Al–O"}, {"frequency_cm-1": 699, "symmetry": "A′", "area_percent_of_strongest": 6, "kinetic_energy_and_motion": "O 75%, Al 24%; stretches Al–O"}, {"frequency_cm-1": 708, "symmetry": "A′", "area_percent_of_strongest": 36, "kinetic_energy_and_motion": "O 76%, Al 23%; stretches Al–O"}, {"frequency_cm-1": 725, "symmetry": "A′", "area_percent_of_strongest": 5, "kinetic_energy_and_motion": "O 74%, Al 24%; stretches Al–O"}, {"frequency_cm-1": 736, "symmetry": "A′", "area_percent_of_strongest": 22, "kinetic_energy_and_motion": "O 73%, Al 27%; stretches Al–O"}, {"frequency_cm-1": 750, "symmetry": "A′", "area_percent_of_strongest": 7, "kinetic_energy_and_motion": "O 75%, Al 22%; stretches Al–O"}, {"frequency_cm-1": 764, "symmetry": "A′", "area_percent_of_strongest": 4, "kinetic_energy_and_motion": "O 84%; stretches Al–O"}, {"frequency_cm-1": 773, "symmetry": "A′", "area_percent_of_strongest": 37, "kinetic_energy_and_motion": "O 83%, Al 17%; stretches Al–O"}, {"frequency_cm-1": 793, "symmetry": "A′", "area_percent_of_strongest": 30, "kinetic_energy_and_motion": "O 82%, Al 17%; stretches Al–O"}, {"frequency_cm-1": 798, "symmetry": "A″", "area_percent_of_strongest": 16, "kinetic_energy_and_motion": "O 71%, Al 29%; stretches Al–O"}, {"frequency_cm-1": 805, "symmetry": "A′", "area_percent_of_strongest": 20, "kinetic_energy_and_motion": "O 76%, Al 22%; stretches Al–O"}, {"frequency_cm-1": 809, "symmetry": "A′", "area_percent_of_strongest": 10, "kinetic_energy_and_motion": "O 87%"}, {"frequency_cm-1": 820, "symmetry": "A″", "area_percent_of_strongest": 15, "kinetic_energy_and_motion": "O 72%, Al 28%; stretches Al–O"}, {"frequency_cm-1": 826, "symmetry": "A′", "area_percent_of_strongest": 10, "kinetic_energy_and_motion": "O 73%, Al 22%; stretches Al–O"}, {"frequency_cm-1": 838, "symmetry": "A′", "area_percent_of_strongest": 4, "kinetic_energy_and_motion": "O 72%, Al 26%; stretches Al–O"}, {"frequency_cm-1": 866, "symmetry": "A′", "area_percent_of_strongest": 75, "kinetic_energy_and_motion": "O 78%, Al 21%; stretches Al–O"}, {"frequency_cm-1": 878, "symmetry": "A′", "area_percent_of_strongest": 10, "kinetic_energy_and_motion": "O 78%, Al 20%; stretches Al–O"}], "optical_modes_by_where_symmetry_allows_them": {"Raman and infrared": "71A′ + 49A″"}, "mean_electronic_permittivity": 2.93}, "ground_state": {"method": "r²SCAN", "program": "dft", "energy_above_hull_meV_per_atom": 21, "magnetic_order": "none"}, "notes_on_the_results": {"notes": ["The line at 286 cm⁻¹ is 89% as strong as the strongest, so a small error could make them change places.", "In the vibration at 189 cm⁻¹, with the largest move of an atom taken as 0.1 Å, the first-order changes of length include −0.03 to +0.05 Å for Al–O (1.74 to 2.02 Å long, and changing most at 2.02).", "For the three strongest lines, the sites with at least 15% of the kinetic energy are: none in the A′ line at 189 cm⁻¹; Al3 (16%) in the A′ line at 286 cm⁻¹; O6 (27%) in the A″ line at 386 cm⁻¹. An element's sites are numbered in the structure's order.", "Polar modes are given at their transverse frequencies, with only the Raman area that is scattered within about 15 cm⁻¹ of those. Their longitudinal and oblique waves scatter at other frequencies, up to 920 cm⁻¹, and are left out of the lines, the total and the shares.", "The structure was relaxed with older ones. The vibrations, the Born charges and the permittivity have the older ones too."]}, "run_times": {"this_property": ["r²SCAN DFPT Γ-point phonons, permittivity and Born charges with their ground state (41 atoms, 24 k-points, further k-points of its own for the field's response): 1.9 min on 16 vCPUs (AMD EPYC).", "r²SCAN DFPT Raman tensors and χ⁽²⁾ with their ground state (41 atoms, 18 k-points, further k-points of its own for the field's response): 7.9 min on 16 vCPUs (Intel Xeon).", "Together these used 2.6 vCPU-hours."]}}